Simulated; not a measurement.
{"formula": "LiTl2U2S6", "space_group": "C2/m", "property": "band gap", "method": {"name": "HSE06, without phonons or spin–orbit coupling", "program": "dft", "known_error": "We have no test on such magnets, and in our tests on four magnetic dioxides of actinides HSE06 missed the measured gap by 0.3 eV on average."}, "notes": ["Whether the gap is direct is judged in the zone of the magnetic cell, which is twice as large as the crystal's primitive cell and folds its bands.", "Spin–orbit coupling, which is left out, may narrow or close this gap.", "In our tests on 202 insulators with thallium, it took 0.15 eV off the gap in the median, and up to 1.0.", "HSE06 with spin–orbit coupling isn't set up here for magnets.", "The remaining notes are on the crystal's structure and ground state.", "A partly filled 5f shell has several states in r²SCAN, and a calculation can end in one that is up to 0.1 eV per atom above the lowest, with another gap and another ranking of the magnetic orders.", "The ground state's moments on uranium are the spins alone, without the orbital moments that spin–orbit coupling brings. The real moments on uranium, and their order, may be quite different, or they may vanish.", "r²SCAN puts the filled 5f levels of uranium too high and the empty ones too low, which can close a gap.", "The ground state's two gaps alone don't show whether spin–orbit coupling has inverted the bands.", "r²SCAN+rVV10 can give a metal moments that are too large, or that the real one lacks, and can choose the wrong order."], "caution": "Some of these results are doubtful; see the notes after them.", "structure": {"cell": {"a": 6.824, "b": 11.919, "c": 7.674, "beta": 105.81}, "sites": [["Li", "2a", 0, 0, 0], ["Tl", "4h", 0, 0.1575, 0.5], ["U", "4g", 0, 0.334, 0], ["S", "4i", 0.28, 0, 0.8128], ["S", "8j", 0.2358, 0.1783, 0.1984]], "relaxed_in": "r²SCAN+rVV10", "starting_structure": "a calculated one from the Alexandria database"}, "values": {"band_gap_eV": 0.65, "gap_type": "direct", "least_direct_gap_eV": 0.65, "band_gap_with_spin_orbit_eV": null}, "ground_state": {"method": "r²SCAN+rVV10", "program": "dft", "energy_above_hull_meV_per_atom": 18, "band_gap_eV": 0.0, "band_gap_with_spin_orbit_eV": 0.11, "magnetic_order": "antiferromagnetic", "kind_of_order_is_decided_in_this_method": false}, "notes_on_the_results": {"notes": ["HSE06's state is the lower of two that were found with the d or f orbitals filled differently, by 2 meV per atom.", "The structure was relaxed as a metal's, since r²SCAN+rVV10 leaves it no gap.", "The remaining notes are on the crystal's structure and ground state.", "The magnetic order is undecided, since the lowest states are too close to rank with confidence.", "The ground state's bands, in r²SCAN+rVV10, touch or overlap only slightly, and that functional can close a real gap."]}, "run_times": {"this_property": ["HSE06 single point with band energies, 3 runs (22 atoms, 30 k-points, spin-polarised): from 13 min (bands at 6 k-points) to 33 min (bands at 7 k-points) on 32 vCPUs, summing to 73 min.", "PBEsol+U single point, 2 runs (22 atoms, 9 k-points, spin-polarised): 25 to 30 s each on 4 vCPUs (AMD EPYC).", "PBEsol+U search for the lowest filling of the orbitals (22 atoms, 9 k-points, spin-polarised, light settings): 3.4 min on 4 vCPUs (AMD EPYC).", "Together these used 39 vCPU-hours."]}}